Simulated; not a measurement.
{"formula": "Cu2CoGa", "space_group": "P4/mmm", "property": "magnetic ordering temperature, exchange couplings and magnons", "method": {"name": "r²SCAN linear response, with a classical Monte Carlo", "program": "The DFT code and UppASD 6.0.2"}, "notes": ["The spins are turned slightly, with all the electrons free to relax, and the energy is mapped on E = −Σ J e·e over pairs of unit vectors, so a positive J favours parallel spins.", "The Curie–Weiss temperature is much rougher than an ordering temperature, and can have the wrong sign where couplings compete.", "A coupling's neighbours are the number of such pairs that an atom of its first site has, on average.", "The remaining notes are on the crystal's structure and ground state.", "r²SCAN puts the magnetic metals Cr, Fe and Co too low in energy beside many of their compounds, so one that has been made can seem unstable, most of all where that element is among its competing phases.", "r²SCAN can give a metal moments that are too large, or that the real one lacks, and can choose the wrong order."], "caution": "Some of these results are doubtful; see the notes after them.", "values": {"curie_temperature_K": 366, "mean_field_temperature_K": 461, "curie_weiss_temperature_K": 461, "model_keeps_the_order": true, "magnon_bandwidth_meV": 183, "mean_spins_with_what_they_induce_μB": {"Co": 1.71}, "chief_couplings": [{"pair": "Co–Co", "distance_Å": 3.59, "neighbours": 4, "J_meV": 10.4}, {"pair": "Co–Co", "distance_Å": 3.74, "neighbours": 2, "J_meV": 9.4}, {"pair": "Co–Co", "distance_Å": 5.07, "neighbours": 4, "J_meV": 7.0}, {"pair": "Co–Co", "distance_Å": 5.18, "neighbours": 8, "J_meV": 4.1}, {"pair": "Co–Co", "distance_Å": 6.3, "neighbours": 8, "J_meV": 1.8}, {"pair": "Co–Co", "distance_Å": 7.17, "neighbours": 4, "J_meV": -1.3}, {"pair": "Co–Co", "distance_Å": 7.47, "neighbours": 2, "J_meV": -2.7}]}, "structure": {"cell": {"a": 3.587, "c": 3.737}, "sites": [["Cu", "2e", 0, 0.5, 0.5], ["Co", "1a", 0, 0, 0], ["Ga", "1c", 0.5, 0.5, 0]], "relaxed_in": "r²SCAN", "starting_structure": "a calculated one from the Alexandria database"}, "ground_state": {"method": "r²SCAN", "program": "dft", "energy_above_hull_meV_per_atom": 53, "magnetic_order": "ferromagnetic"}, "notes_on_the_results": {"notes": ["In this calculation it is a metal.", "All of one atom's couplings add up to: Co +119 meV. The model fades them out between 12 and 24 Å, and each sum is of the faded ones, though the chief couplings are given whole.", "In the model this order is stable against every small turn, so no spiral, canting or other order lies lower.", "The magnons are from linear spin-wave theory without anisotropy, and the stiffness D of ħω = Dq² is 317 meV Å². That is an exchange stiffness A of 4.5 pJ/m. But the long waves depend too much on distant couplings for that to be given as a value. The higher magnons would be broadened by the electrons' spin flips.", "The response is on a k-mesh of 2,000 points, with a smearing of 0.1 eV.", "A metal's distant couplings converge slowly. In our test on 142 metals of up to 16 atoms, by the force theorem, a k-mesh 1.5 times as fine, with the couplings faded out by 36 Å, changed the mean-field temperature by a median 1%. It changed those stiffnesses and magnon speeds that we would give as values by a median 3%, and one in ten by over 14%, and it reversed the order's stability against small turns in 9 of the metals."]}, "run_times": {"this_property": ["r²SCAN single point (4 atoms, 288 k-points, spin-polarised, light settings): 8 s on 4 vCPUs (AMD EPYC).", "r²SCAN single point with exchange couplings (4 atoms, 2,000 k-points, spin-polarised): 5.1 min on 4 vCPUs (Intel Xeon).", "UppASD, classical Heisenberg Monte Carlo temperature scan with the model's ground state and spin waves (1 spin and 610 couplings per cell, supercells of some thousands of spins): 3.7 min on 4 vCPUs (AMD EPYC).", "Together these used 36 vCPU-minutes."]}}